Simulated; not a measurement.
{"formula": "CdHF3", "space_group": "P2_1/c", "property": "Bader charges", "method": {"name": "r²SCAN, with Bader's analysis of the density", "program": "our DFT code", "known_error": "In our tests on over 100 crystals, our DFT code's and VASP's mean charges of an element differed by 0.01 e in the median, and by about 0.3 e at most, in perchlorates, where our DFT code's match a calculation with all the electrons."}, "notes": ["A Bader charge is not an oxidation state: in a salt it's usually smaller, and in an alloy it also counts how the atoms share the space.", "Our own script averages the atoms' charges, and gives any maximum of the density on a bond between two like atoms of a non-metal or metalloid to those atoms.", "The remaining notes are on the crystal's structure and ground state.", "The gap of a halide in r²SCAN is typically 25 to 35% too narrow, by our tests."], "values": {"mean_charges_e": {"Cd": 1.55, "H": 0.75, "F": -0.77}, "mean_basin_volumes_Å3": {"Cd": 13.6, "H": 0.8, "F": 13.3}}, "structure": {"cell": {"a": 5.792, "b": 6.549, "c": 8.127, "beta": 135.08}, "sites": [["Cd", "4e", 0.1302, 0.1462, 0.2721], ["H", "4e", 0.4818, 0.5468, 0.3329], ["F", "4e", 0.2224, 0.1157, 0.0372], ["F", "4e", 0.2526, 0.0137, 0.7312], ["F", "4e", 0.3167, 0.6616, 0.9435]], "relaxed_in": "r²SCAN", "starting_structure": "a calculated one from the Alexandria database"}, "ground_state": {"method": "r²SCAN", "program": "our DFT code", "energy_above_hull_meV_per_atom": 21, "magnetic_order": "none"}, "run_times": {"this_property": ["Our DFT code, r²SCAN single point with Bader charges (20 atoms, 200 k-points): 12 s on 16 vCPUs (Intel Xeon)."]}}